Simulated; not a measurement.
{"formula": "WFe2Ir", "space_group": "I-4m2", "property": "Bader charges", "method": {"name": "r²SCAN, with Bader's analysis of the density", "program": "our DFT code", "known_error": "In our tests on over 100 crystals, our DFT code's and VASP's mean charges of an element differed by 0.01 e in the median, and by about 0.3 e at most, in perchlorates, where our DFT code's match a calculation with all the electrons."}, "notes": ["A Bader charge is not an oxidation state: in a salt it's usually smaller, and in an alloy it also counts how the atoms share the space.", "Our own script averages the atoms' charges, and gives any maximum of the density on a bond between two like atoms of a non-metal or metalloid to those atoms.", "Electrons between the atoms, as in an electride, count as an atom's unless the density has a maximum there.", "The values leave out spin–orbit coupling.", "The remaining notes are on the crystal's structure and ground state.", "r²SCAN puts the magnetic metals Cr, Fe and Co too low in energy beside many of their compounds, so one that has been made can seem unstable, most of all where that element is among its competing phases.", "r²SCAN can give a metal moments that are too large, or that the real one lacks, and can choose the wrong order."], "structure": {"cell": {"a": 3.724, "c": 7.701}, "sites": [["W", "2a", 0, 0, 0], ["Fe", "2b", 0, 0, 0.5], ["Fe", "2c", 0, 0.5, 0.25], ["Ir", "2d", 0, 0.5, 0.75]], "relaxed_in": "r²SCAN", "starting_structure": "a calculated one from the Alexandria database"}, "values": {"mean_charges_e": {"W": 0.71, "Fe": 0.26, "Ir": -1.24}, "mean_basin_volumes_Å3": {"W": 14.1, "Fe": 10.6, "Ir": 18.1}}, "ground_state": {"method": "r²SCAN", "program": "our DFT code", "energy_above_hull_meV_per_atom": 152, "magnetic_order": "ferromagnetic"}, "run_times": {"this_property": ["Our DFT code, r²SCAN single point with Bader charges (4 atoms, 3,888 k-points, spin-polarised): 2.7 min on 4 vCPUs (Intel Xeon)."]}}